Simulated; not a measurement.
{"formula": "Rb3CrF6", "space_group": "Fm-3m", "property": "phonon spectrum", "method": {"name": "harmonic phonons by finite displacements in r²SCAN+U", "program": "Our DFT code for the forces and phonopy 4.13 for the interpolation, with our own scripts for the force constants and sums", "known_error": "In our tests of r²SCAN, 11 of 136 crystals with a measured structure had an imaginary mode, and in 7 crystals whose lowest mode was at 20i to 73i cm⁻¹, VASP's lay within 9 cm⁻¹ of it."}, "notes": ["The force constants are from frozen waves at 6 distinct wavevectors, on a superlattice that is at least 18 Å across.", "The LO–TO splitting is from Born charges and ε∞ found by perturbation theory in our DFT code with PBEsol+U, on the crystal as relaxed in PBEsol+U, with a U of 2.8 eV on Cr, so the longitudinal modes and the highest frequency are less sure than the rest.", "The optical frequencies at Γ are without the shift of the longitudinal modes.", "The zone's boundary is listed only where a wave doubles the cell.", "The dispersion's lines are in the reciprocal axes of the conventional cell, and run from Γ up to the wave that doubles the primitive cell. A point with * is interpolated, which is least sure for the lowest branches, and can make a real mode imaginary. At ζ = 0 the longitudinal modes have their shift for that direction.", "A negative frequency is an imaginary one.", "The remaining notes are on the crystal's structure and ground state.", "In our tests on five chlorides and bromides, the gap in r²SCAN with a U was up to 1.5 eV too narrow. We have tested no fluoride, whose gap may be several eV too narrow.", "r²SCAN+U can choose the wrong magnetic order, or give one to a crystal that really has none."], "caution": "Some of these results are doubtful; see the notes after them.", "structure": {"cell": {"a": 9.035}, "sites": [["Rb", "4a", 0, 0, 0], ["Rb", "8c", 0.25, 0.25, 0.25], ["Cr", "4b", 0.5, 0.5, 0.5], ["F", "24e", 0.2884, 0, 0]], "relaxed_in": "r²SCAN+U (U = 1 eV on Cr)", "starting_structure": "a calculated one from the Materials Cloud three-dimensional crystals database, as copied in the data set Massive Atomic Diversity"}, "values": {"has_imaginary_modes": true, "most_imaginary_frequency_cm-1": -75, "most_imaginary_at": "Γ", "highest_frequency_cm-1": 592, "optical_frequencies_at_gamma_cm-1": [-75, -75, -75, 47, 47, 47, 50, 50, 50, 134, 134, 134, 164, 164, 164, 231, 231, 231, 295, 295, 295, 462, 462, 531, 531, 531, 555], "highest_longitudinal_frequency_at_gamma_cm-1": 590, "frequencies_at_zone_boundary_cm-1": {"X": [-73, -50, -50, -14, -14, 35, 39, 39, 65, 65, 72, 81, 136, 136, 140, 170, 170, 170, 217, 217, 244, 296, 296, 308, 461, 491, 533, 533, 545, 552], "L": [-68, -63, -63, 43, 43, 45, 45, 50, 57, 80, 80, 118, 122, 122, 128, 161, 172, 172, 223, 223, 242, 292, 292, 304, 460, 460, 532, 532, 553, 592]}, "dispersion_cm-1": {"(ζ, 0, 0)": {"ζ = 0": [-75, -75, -75, 0, 0, 0, 47, 47, 50, 50, 50, 85, 134, 134, 164, 164, 164, 164, 231, 231, 231, 295, 295, 296, 462, 462, 531, 531, 555, 590], "ζ = 1/2": [-74, -65, -65, 4, 4, 40, 40, 43, 59, 59, 65, 115, 132, 135, 135, 166, 166, 167, 224, 224, 238, 296, 296, 301, 461, 468, 532, 532, 554, 579], "ζ = 1": [-73, -50, -50, -14, -14, 35, 39, 39, 65, 65, 72, 81, 136, 136, 140, 170, 170, 170, 217, 217, 244, 296, 296, 308, 461, 491, 533, 533, 545, 552]}, "(ζ, ζ, 0)": {"ζ = 0": [-75, -75, -75, 0, 0, 0, 47, 47, 50, 50, 50, 85, 134, 134, 164, 164, 164, 164, 231, 231, 231, 295, 295, 296, 462, 462, 531, 531, 555, 590], "ζ = 1/2": [-66, -65, -63, 22, 38, 43, 44, 53, 60, 61, 81, 110, 122, 129, 136, 165, 168, 172, 224, 230, 232, 292, 300, 301, 460, 466, 532, 535, 553, 580], "ζ = 1": [-73, -50, -50, -14, -14, 35, 39, 39, 65, 65, 72, 81, 136, 136, 140, 170, 170, 170, 217, 217, 244, 296, 296, 308, 461, 491, 533, 533, 545, 552]}, "(ζ, ζ, ζ)": {"ζ = 0": [-75, -75, -75, 0, 0, 0, 47, 47, 50, 50, 50, 85, 134, 134, 164, 164, 164, 164, 231, 231, 231, 295, 295, 296, 462, 462, 531, 531, 555, 590], "ζ = 1/4*": [-72, -69, -69, 34, 34, 40, 47, 47, 57, 62, 62, 90, 130, 130, 154, 162, 168, 168, 227, 227, 236, 294, 294, 300, 460, 460, 532, 532, 554, 591], "ζ = 1/2": [-68, -63, -63, 43, 43, 45, 45, 50, 57, 80, 80, 118, 122, 122, 128, 161, 172, 172, 223, 223, 242, 292, 292, 304, 460, 460, 532, 532, 553, 592]}}, "density_of_states": {"bin_width_cm-1": 40, "percent_of_modes": [9, 17, 4, 10, 10, 10, 0, 10, 0, 0, 0, 6, 0, 11, 3], "percent_imaginary": 10.1}, "mean_frequency_cm-1": null, "zero_point_energy_meV_per_atom": null, "vibrational_entropy_J_per_K_mol_atoms": null, "isochoric_heat_capacity_J_per_K_mol_atoms": null}, "ground_state": {"method": "r²SCAN+U", "program": "our DFT code", "energy_above_hull_meV_per_atom": 13, "magnetic_order": "ferromagnetic", "kind_of_order_is_decided_in_this_method": false}, "notes_on_the_results": {"notes": ["There are imaginary modes at 6 of the 6 wavevectors that were calculated. The lowest calculated mode is 75i cm⁻¹ at Γ. It has 100% of its kinetic energy on F. F moves furthest. So the crystal would distort at 0 K, unless zero-point motion prevents it. Heat can make such a structure stable, which harmonic phonons can't show.", "The sums over the modes don't count as values, since they need every mode to be real. With every imaginary mode, which is 10.1% of all, taken as a real one of the same size, the sums over the zone give a mean frequency of 209 cm⁻¹, a zero-point energy of 39.0 meV per atom, and at 298 K an entropy of 36.2 and a heat capacity of 22.1 J/(K·mol of atoms). The lowest gap in the spectrum runs from 173 to 217 cm⁻¹.", "The forces are those of its calculated ferromagnetic order at 0 K.", "The remaining notes are on the crystal's structure and ground state.", "The crystal lies 13 meV per atom above another structure of this formula, one built by analogy with a form of Na₃CrF₆, in space group P2_1/c.", "The magnetic order is undecided, since the lowest states are too close to rank with confidence."]}, "run_times": {"this_property": ["Our DFT code, r²SCAN+U single point, 5 runs (10 atoms, 4×4×4 k-mesh, spin-polarised): 11 to 26 s each on 4 vCPUs (AMD EPYC), summing to 1.8 min.", "Our DFT code, r²SCAN+U single point, 20 runs (spin-polarised): from 12 s (20 atoms, 32 k-points) to 37 s (40 atoms, 16 k-points) on 16 vCPUs (AMD EPYC), summing to 8.2 min.", "Our DFT code, PBEsol+U single point, 2 runs (10 atoms, spin-polarised): 7 s (4×4×4 k-mesh) and 9 s (6×6×6 k-mesh) on 4 vCPUs (AMD EPYC).", "Our DFT code, PBEsol+U relaxation (10 atoms, 4×4×4 k-mesh, spin-polarised, 5 steps): 8 s on 4 vCPUs (AMD EPYC).", "Our DFT code, PBEsol+U single point with band energies, 3 runs (10 atoms, 6×6×6 k-mesh, spin-polarised): from 11 s (bands at 15 k-points) to 15 s (bands at 17 k-points) on 4 vCPUs (AMD EPYC), summing to 38 s.", "Our DFT code, PBEsol+U DFPT permittivity and Born charges with their ground state (10 atoms, 4×4×4 k-mesh, further k-points of its own for the field's response, spin-polarised): 25 s on 4 vCPUs (AMD EPYC).", "phonopy, phonon spectrum and thermal properties from given force constants (10 atoms): 3 s on 4 vCPUs (Intel Xeon).", "phonopy, phonon density of states from given force constants (10 atoms): 2 s on 4 vCPUs (Intel Xeon).", "phonopy, phonon dispersion from given force constants (10 atoms): 2 s on 4 vCPUs (Intel Xeon).", "Together these used 2.4 vCPU-hours."]}}